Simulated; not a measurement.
{"formula": "Na3TbEr2O6", "space_group": "C2/m", "property": "Bader charges", "method": {"name": "r²SCAN, with Bader's analysis of the density", "program": "our DFT code", "known_error": "In our tests on ten compounds of lanthanides with 4f in the core, our DFT code's charge on the lanthanide was 0.03 to 0.08 e higher than VASP's, and no other element's differed by more."}, "notes": ["A Bader charge is not an oxidation state: in a salt it's usually smaller, and in an alloy it also counts how the atoms share the space.", "Our own script averages the atoms' charges, and gives any maximum of the density on a bond between two like atoms of a non-metal or metalloid to those atoms.", "The remaining notes are on the crystal's structure and ground state.", "Tb and Er are calculated as trivalent, with their 4f electrons held in the core, so those moments and levels are left out. Their PAW files are pslibrary's, regenerated with an added f projector that was set by agreement with VASP.", "Tb's filled 4f level can really lie above the anions' bands, and narrow the gap greatly.", "The gap in r²SCAN is usually too narrow, unless a real 4f level lies inside it."], "structure": {"cell": {"a": 5.853, "b": 10.139, "c": 5.826, "beta": 109.56}, "sites": [["Na", "2a", 0, 0, 0], ["Na", "4g", 0, 0.3317, 0], ["Tb", "2d", 0, 0.5, 0.5], ["Er", "4h", 0, 0.1666, 0.5], ["O", "4i", 0.2328, 0, 0.7125], ["O", "8j", 0.2396, 0.331, 0.7119]], "relaxed_in": "r²SCAN", "starting_structure": "a calculated one from the Alexandria database"}, "values": {"mean_charges_e": {"Na": 0.86, "Tb": 2.09, "Er": 2.11, "O": -1.48}, "mean_basin_volumes_Å3": {"Na": 8.4, "Tb": 13.9, "Er": 12.7, "O": 16.4}}, "ground_state": {"method": "r²SCAN", "program": "our DFT code", "energy_above_hull_meV_per_atom": 10, "magnetic_order_without_4f_moments": "none"}, "run_times": {"this_property": ["Our DFT code, r²SCAN single point with Bader charges (12 atoms, 294 k-points): 13 s on 4 vCPUs (AMD EPYC)."]}}